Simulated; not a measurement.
{"formula": "La2ThPN5", "space_group": "I4/mcm", "property": "refractive index and optical absorption", "method": {"name": "r²SCAN by independent particles, moved to HSE06's gap, without excitons, local fields, phonons or spin–orbit coupling", "program": "dft", "known_error": "In our tests on 54 crystals with direct gaps over 1.2 eV, it missed the refractive index measured below the gap by 3% on average, while Abbe numbers were about a quarter too high, and absorption near the edge was often only half the measured."}, "notes": ["r²SCAN misplaces the f levels of La, so the transitions from or to them are unreliable.", "The onsets share the error of HSE06's gap. In our tests on 150 semiconductors to which it gave 1 to 4 eV, HSE06 missed the measured gap by 0.3 eV on average, and was up to about 1 eV too narrow in ionic ones.", "Coordinates of k are in the reciprocal axes of the conventional cell.", "The remaining notes are on the crystal's structure and ground state.", "The gap in r²SCAN is typically 20 to 30% too narrow, by our tests."], "caution": "Some of these results are doubtful; see the notes after them.", "structure": {"cell": {"a": 6.755, "c": 11.035}, "sites": [["La", "8h", 0.1756, 0.6756, 0], ["Th", "4a", 0, 0, 0.25], ["P", "4b", 0, 0.5, 0.25], ["N", "4c", 0, 0, 0], ["N", "16l", 0.1379, 0.6379, 0.34]], "relaxed_in": "r²SCAN", "starting_structure": "a calculated one from the Alexandria database"}, "values": {"refractive_index_at_long_wavelengths": 2.68, "electronic_permittivity": 7.2, "refractive_index_at_589_nm": 2.87, "refractive_index_at_589_nm_by_polarisation": {"across c": 2.87, "along c": 2.86}, "birefringence_at_long_wavelengths": 0.02, "birefringence_at_589_nm": 0.016, "abbe_number": null, "onset_of_direct_absorption_at_1_per_μm_eV": 2.42, "onset_above_band_gap_eV": 0.29, "onset_of_direct_absorption_at_10_per_μm_eV": 3.24, "direct_absorption_at_589_nm_per_μm": 0, "efficiency_of_an_ideal_solar_cell_0.5_μm_thick_by_direct_absorption_percent": 12.2}, "ground_state": {"method": "r²SCAN", "program": "dft", "energy_above_hull_meV_per_atom": 1, "magnetic_order": "none"}, "notes_on_the_results": {"notes": ["Every transition is moved up by 0.61 eV, which makes the least direct gap 2.24 eV, as in HSE06. The band gap in HSE06 is 2.13 eV, and without phonons nothing is absorbed between the two.", "The transition across r²SCAN's least direct gap, at the zone-boundary point k = (0, 0, 1), is weak: its Kane energy 2|p|²/m is 0.28 eV, as a mean over polarisations (0.41 across c and 0.00 along c). That is summed over the 2 transitions within about 0.03 eV of the lowest. The first transition at that point whose mean Kane energy is 1 eV or more lies 2.04 eV higher.", "Some polarisation reaches 1 per μm at 2.30 eV, and at 2.57 eV all of them do, a spread of 0.27 eV. By axis, it is first reached at 2.30 eV across c and 2.57 eV along c.", "Up to 9 eV, the mean ε₂, smoothed by 0.1 eV, has peaks of 8.7 at 5.4 eV and 8.0 at 8.7 eV.", "The mean index rises by 0.1565 from 656 to 486 nm, for an Abbe number of 11.9, which doesn't count, since the crystal absorbs at or near those wavelengths.", "Sunlight (AM1.5G) offers 11.9 mA/cm² above the band gap of 2.13 eV, of which a film 500 nm thick on a mirror, with no reflection at its front, absorbs 7.3 by direct transitions. With only the radiative loss of a perfect absorber with that gap, a film's efficiency would be 12.2%.", "Spin–orbit coupling, which is left out, narrows the least direct gap by 0.06 eV, and may move the onsets by as much."]}, "run_times": {"this_property": ["HSE06 single point with band energies (18 atoms, 32 k-points, bands at 2 k-points): 10 s on 16 vCPUs (AMD EPYC).", "r²SCAN single point with independent-particle optics (18 atoms, 75 k-points, 191 bands, k·p interpolation between the k-points): 1.7 min on 4 vCPUs (Intel Xeon).", "r²SCAN single point with independent-particle optics (18 atoms, 75 k-points, 1 k-point for the optics, 98 empty bands): 26 s on 4 vCPUs (Intel Xeon).", "Together these used 11 vCPU-minutes."]}}